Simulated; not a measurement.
{"formula": "La2TaO4Cl3", "space_group": "Pmmn", "property": "effective masses", "method": {"name": "r²SCAN without spin–orbit coupling or phonons, as the bare bands' conductivity masses, averaged over each edge's carriers at 300 K", "program": "The DFT code and BoltzTraP2 26.3.1", "known_error": "We have no test on bands as narrow as its holes', whose masses depend strongly on the functional, and whose real carriers often hop as small polarons, while in our tests the electrons' masses of 12 semiconductors were 8% off HSE06's."}, "notes": ["A carrier's mass is the harmonic mean over directions.", "The distance to the next band is the least at one k-point, among the states within 0.1 eV of the edge.", "Spin–orbit coupling on its heavy atoms can change the masses markedly.", "Values are capped at 50 mₑ. A heavier mass is only rough, and the interpolation's noise can make it far too light.", "The remaining notes are on the crystal's structure and ground state.", "In a wide-gap oxide of Ti, V, Nb, Ta, Mo or W, the gap in r²SCAN is typically 0 to 15% below the measured edge of absorption, by our tests."], "structure": {"origin_choice": 2, "cell": {"a": 3.964, "b": 15.638, "c": 18.081}, "sites": [["La", "2a", 0.25, 0.25, 0.1324], ["La", "2a", 0.25, 0.25, 0.6556], ["La", "4e", 0.25, 0.0754, 0.386], ["La", "4e", 0.25, 0.5993, 0.1011], ["Ta", "2b", 0.25, 0.75, 0.5158], ["Ta", "4e", 0.25, 0.5581, 0.7968], ["O", "2a", 0.25, 0.25, 0.4911], ["O", "2b", 0.25, 0.75, 0.4097], ["O", "4e", 0.25, 0.0445, 0.8572], ["O", "4e", 0.25, 0.0507, 0.1981], ["O", "4e", 0.25, 0.5586, 0.6942], ["O", "4e", 0.25, 0.6477, 0.5687], ["O", "4e", 0.25, 0.6653, 0.8405], ["Cl", "2a", 0.25, 0.25, 0.3004], ["Cl", "2a", 0.25, 0.25, 0.8517], ["Cl", "2b", 0.25, 0.75, 0.9996], ["Cl", "4e", 0.25, 0.0636, 0.5618], ["Cl", "4e", 0.25, 0.0826, 0.0267], ["Cl", "4e", 0.25, 0.6324, 0.2734]], "relaxed_in": "r²SCAN", "starting_structure": "a calculated one from the Materials Project"}, "values": {"electron_mass_mₑ": 1.6, "electron_masses_by_direction_mₑ": {"along a": 0.54, "along b": "over 50", "along c": "over 50"}, "electron_density_of_states_mass_mₑ": 4.0, "effective_density_of_conduction_states_at_300_K_per_cm3": 2e+20, "conduction_bottom_at": "Γ", "distance_to_the_next_conduction_band_eV": 0.0, "hole_mass_mₑ": 5.8, "hole_masses_by_direction_mₑ": {"along a": 2.0, "along b": "over 50", "along c": "over 50"}, "hole_density_of_states_mass_mₑ": 5.3, "effective_density_of_valence_states_at_300_K_per_cm3": 3e+20, "valence_top_at": "Γ", "distance_to_the_next_valence_band_eV": 0.0}, "ground_state": {"method": "r²SCAN", "program": "dft", "energy_above_hull_meV_per_atom": 7, "magnetic_order": "none"}, "notes_on_the_results": {"notes": ["Electrons, whose edge lies at Γ: 0.54 mₑ along a, 78 along b and 93 along c, with a harmonic mean of 1.59. Their density-of-states mass, with all bands and valleys, is 4.00 mₑ. At the edge's own wavevector, the next band lies 0.01 eV higher. Among the states within 0.1 eV of the edge, that vertical distance falls to zero.", "Holes, whose edge lies at Γ: 1.96 mₑ along a, 190 along b and 300 along c, with a harmonic mean of 5.77. Their density-of-states mass, with all bands and valleys, is 5.27 mₑ. At the edge's own wavevector, the next band lies 0.02 eV lower. Among the states within 0.1 eV of the edge, that vertical distance falls to zero."]}, "run_times": {"this_property": ["r²SCAN single point with band energies, 7 runs (60 atoms, 8 k-points): from 19 s (bands at 20 k-points) to 6.0 min (bands at 160 k-points) on 16 vCPUs, summing to 17 min.", "BoltzTraP2, band interpolation and Boltzmann transport (60 atoms, 35 bands, 140 irreducible k-points): 7 s on 4 vCPUs (AMD EPYC).", "Together these used 4.5 vCPU-hours."]}}